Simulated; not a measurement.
{"formula": "TiVMo4", "space_group": "C2/m", "property": "Bader charges", "method": {"name": "r²SCAN, with Bader's analysis of the density", "program": "our DFT code", "known_error": "In our tests on over 100 crystals, our DFT code's and VASP's mean charges of an element differed by 0.01 e in the median, and by about 0.3 e at most, in perchlorates, where our DFT code's match a calculation with all the electrons."}, "notes": ["A Bader charge is not an oxidation state: in a salt it's usually smaller, and in an alloy it also counts how the atoms share the space.", "Our own script averages the atoms' charges, and gives any maximum of the density on a bond between two like atoms of a non-metal or metalloid to those atoms.", "Electrons between the atoms, as in an electride, count as an atom's unless the density has a maximum there."], "structure": {"cell": {"a": 9.888, "b": 3.116, "c": 6.233, "beta": 108.43}, "sites": [["Ti", "2a", 0, 0, 0], ["V", "2c", 0, 0, 0.5], ["Mo", "4i", 0.331, 0, 0.1693], ["Mo", "4i", 0.3309, 0, 0.6619]], "relaxed_in": "r²SCAN", "starting_structure": "a calculated one from the Alexandria database"}, "values": {"mean_charges_e": {"Ti": 1.14, "V": 0.64, "Mo": -0.45}, "mean_basin_volumes_Å3": {"Ti": 10.1, "V": 11.3, "Mo": 17.4}}, "ground_state": {"method": "r²SCAN", "program": "our DFT code", "energy_above_hull_meV_per_atom": 13, "magnetic_order": "none"}, "run_times": {"this_property": ["Our DFT code, r²SCAN single point with Bader charges (6 atoms, 972 k-points): 43 s on 4 vCPUs (AMD EPYC)."]}}